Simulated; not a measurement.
{"property": "binding energies and charge levels of a defect pair", "host": "diamond", "formula": "C", "space_group": "Fd-3m", "defect": "Be on a site of C next to P on a site of C", "symbol": "Be_C–P_C", "method": "The defects' values and the gaps are calculated by DFT, and not measured. The main ones are the hybrid HSE06's, with r²SCAN's beside them where those were obtained. The program is the DFT code, a plane-wave PAW code, at 420 eV, with one mean-value k-point in each supercell. In every functional the cell is held at r²SCAN's lattice, and the host's sites and the distances between them are r²SCAN's. At each charge r²SCAN relaxed many starts in the small cell (sites, bonds made or broken, spins and random moves), and the best of those in the main cell. HSE06 then relaxed the best few at the charges that might be stable, with further starts where a carrier might settle on one atom. In the main cell the lowest states' energies add r²SCAN's change from that k-point to a 2×2×2 mesh. Charged cells have Kumagai and Oba's correction (Phys. Rev. B 89, 195205), by our own code, with the static permittivity. Band edges are the perfect crystal's in the same functional, a hybrid's from a coarse mesh plus r²SCAN's change to a fine one, and they aren't shifted to the measured gap. As a check of the size, r²SCAN's lowest structures were relaxed again in the large cell. There is no spin–orbit coupling, dispersion term or vibrational energy. Each run's spin is collinear and fixed. Open shells with no net spin were tried only on dangling bonds in a covalent crystal, or where some moments had turned over by themselves. Holes on separate anions were mostly tried only with parallel spins, so their net spin is undecided.", "known_error": "Against 60 measured levels of pairs, most of them in Si and none a deep one in an oxide, this method's HSE06 missed by 0.09 eV on average and by at most 0.42, so close levels or spins may be in the wrong order, and 14 of the 60 came out metastable or at or beyond a band's edge. Against 18 measured binding energies HSE06 missed by 0.21 eV on average and by at most 0.74, nearly always binding too strongly. Other functionals' values weren't checked against measurements. Levels in wide-gap oxides and nitrides are probably less sure, since they move with the share of exact exchange. The large cell moved about 95% of r²SCAN's levels and bindings by 0.09 eV or less, though it tends to move a layered host's further. Searching 61 defects again, with three times the random moves, found a lower state in HSE06 for 5 of them, by 0.2 to 0.5 eV, and at 7 of 183 stable charges.", "definitions": "The two parts are nearest neighbours of their kinds of site, and an interstitial lies beside its partner or on an atom beside it. A binding energy is the separate parts' energy less the pair's, so it's positive where they attract. At a fixed charge the parts share it in the cheapest way that their counted states allow, which may leave a hole (h⁺) or an electron (e⁻) to the crystal. At a given Fermi level each has its own stable charge, and electrons come and go at that level. A neutral defect is the lowest of its neutral state and its charged ones with their carriers given to the crystal, at the band's edge or self-trapped. Each charge has the lowest sites, shape and spin that were found for it, so a level may join states on unlike sites. Levels are thermodynamic. Stable charges, structures and unlabelled values are HSE06's. A level at or just beyond an edge is of a localised state, and may lie inside the real gap, above all where HSE06's is too narrow. Another functional's values are for the same charges, from its own valence band, and may lie outside its own gap. They're left out where no such state was obtained in it, or its lowest isn't counted. A state isn't counted if a carrier has over 30% of its weight spread on the far half of the atoms, so shallow, hydrogen-like levels are missing, and such a donor or acceptor shows as charged across the gap. Nor is one in which the host breaks down at an extreme charge, by joining its anions with more holes than the parts bring or by further atoms leaving their sites, though most that have a milder charge's shape do count, as do most pairs with v_O at +2. Such states weren't searched in full. A state's energy is its cell's less the perfect cell's, with its electrons exchanged at the valence band's top and no reservoir for its atoms. Its nearest atoms are in Å from its middle. An atom's moment is the spin in its share of the cell, which can be a neighbour's dangling bond's. A small v is a vacancy.", "notes_with_values_in_HSE06_unless_they_name_another_method": ["Some of these results are doubtful; see the notes after them."], "band_gap_eV": {"HSE06": 5.3, "r2SCAN": 4.36}, "binding_energies": {"at_fixed_charge": [{"reaction": "Be_C(0) + P_C(+1) → Be_C–P_C(+1)", "binding_eV": {"HSE06": 1.7, "r2SCAN": 1.52, "r2SCAN_in_the_large_cell": 1.52}}, {"reaction": "Be_C(-1) + P_C(+1) → Be_C–P_C(0)", "binding_eV": {"HSE06": 1.57, "r2SCAN": 1.5, "r2SCAN_in_the_large_cell": 1.51}}, {"reaction": "Be_C(-2) + P_C(+1) → Be_C–P_C(-1)", "binding_eV": {"HSE06": 2.04, "r2SCAN": 1.93, "r2SCAN_in_the_large_cell": 1.95}}], "by_fermi_level_in_HSE06": [{"fermi_level": "the valence band's top", "reaction": "Be_C(+1) + P_C(+1) + e⁻ → Be_C–P_C(+1)", "binding_eV": {"HSE06": 1.61}}, {"fermi_level": "mid-gap", "reaction": "Be_C(-2) + P_C(+1) → Be_C–P_C(-1)", "binding_eV": {"HSE06": 2.04}}, {"fermi_level": "the conduction band's bottom", "reaction": "Be_C(-2) + P_C(0) → Be_C–P_C(-1) + e⁻", "binding_eV": {"HSE06": 1.56}}], "between_neutral_defects_in_HSE06": {"binding_eV": {"HSE06": 5.32}, "with_their_carriers_in_the_crystal": []}, "further_apart_in_r2SCAN": {"charge": -1, "about": "Some pairings beyond nearest neighbours, on the nearest pair's kinds of site, each relaxed once at its spin, with no search. A negative energy means that it's bound more strongly.", "pairings": [{"sites_apart_Å": 2.52, "energy_above_the_nearest_pair_eV": {"r2SCAN": -0.45}}, {"sites_apart_Å": 2.95, "energy_above_the_nearest_pair_eV": {"r2SCAN": 0.13}}, {"sites_apart_Å": 3.56, "energy_above_the_nearest_pair_eV": {"r2SCAN": 0.49}}]}}, "stable_charges_in_HSE06": [1, 0, -1], "charge_transition_levels": [{"transition": "(+1/0)", "above_valence_band_eV": {"HSE06": 1.2, "r2SCAN": 0.74, "r2SCAN_in_the_large_cell": 0.74}, "below_conduction_band_in_HSE06_eV": 4.1}, {"transition": "(0/-1)", "above_valence_band_eV": {"HSE06": 1.76, "r2SCAN": 1.38, "r2SCAN_in_the_large_cell": 1.4}, "below_conduction_band_in_HSE06_eV": 3.54}], "parts_alone": {"Be_C": {"stable_charges_in_HSE06": [1, 0, -1, -2], "charge_transition_levels": [{"transition": "(+1/0)", "above_valence_band_eV": {"HSE06": 0.09, "r2SCAN": -0.14, "r2SCAN_in_the_large_cell": -0.05}, "below_conduction_band_in_HSE06_eV": 5.21}, {"transition": "(0/-1)", "above_valence_band_eV": {"HSE06": 1.07, "r2SCAN": 0.73, "r2SCAN_in_the_large_cell": 0.73}, "below_conduction_band_in_HSE06_eV": 4.23}, {"transition": "(-1/-2)", "above_valence_band_eV": {"HSE06": 2.24, "r2SCAN": 1.82, "r2SCAN_in_the_large_cell": 1.84}, "below_conduction_band_in_HSE06_eV": 3.07}]}, "P_C": {"stable_charges_in_HSE06": [1, 0], "charge_transition_levels": [{"transition": "(+1/0)", "above_valence_band_eV": {"HSE06": 4.82, "r2SCAN": 4.09, "r2SCAN_in_the_large_cell": 4.04}, "below_conduction_band_in_HSE06_eV": 0.49}]}}, "states": [{"method": "HSE06, with r²SCAN's change to the finer mesh in its energy", "charge": 1, "stable_for_fermi_levels_eV": [0.0, 1.2], "net_spin_μB": 0, "structure": "One Be lies 0.71 Å from a 4-fold site of C, with 6 C at 1.63 to 1.99 Å and 1 P at 1.92 Å. One P lies 0.34 Å from a 4-fold site of C, with 6 C at 1.77 to 2.31 Å and 1 Be at 1.92 Å. Those two atoms are 1.92 Å apart.", "energy_eV": {"HSE06": -340.909}, "of_which_Kumagai_Oba_correction_eV": 0.367, "nearest_atoms": ["Be 0.55 0.55 -0.55", "P -0.55 -0.55 0.55", "C -0.91 1.06 -1.06", "C 1.06 1.06 0.91", "C 1.06 -0.91 -1.06", "C 0.25 -1.67 1.67", "C -1.67 -1.67 -0.25", "C -1.67 0.25 1.67", "C 1.93 1.93 -0.12", "C 0.12 1.93 -1.93", "C 1.93 0.12 -1.93"]}, {"method": "HSE06, with r²SCAN's change to the finer mesh in its energy", "charge": 0, "stable_for_fermi_levels_eV": [1.2, 1.76], "net_spin_μB": 1, "structure": "One Be lies 0.44 Å from a 4-fold site of C, with 3 C at 1.61 Å and 1 P at 1.84 Å. One P lies on a 4-fold site of C, with 3 C at 1.72 Å and 1 Be at 1.84 Å. Those two atoms are 1.84 Å apart. Its largest moments, in μB, are 0.23 on P, 0.14 on Be, 0.11 on C, 0.11 on C and 0.10 on C.", "energy_eV": {"HSE06": -339.705}, "of_which_Kumagai_Oba_correction_eV": 0, "nearest_atoms": ["Be 0.53 0.53 -0.53", "P -0.53 -0.53 0.53", "C 1.24 1.24 0.73", "C 1.24 -0.73 -1.24", "C -0.73 1.24 -1.24", "C 0.37 -1.57 1.57", "C -1.57 0.37 1.57", "C -1.57 -1.57 -0.37"]}, {"method": "HSE06, with r²SCAN's change to the finer mesh in its energy", "charge": -1, "stable_for_fermi_levels_eV": [1.76, 5.3], "net_spin_μB": 0, "structure": "One Be lies on a 4-fold site of C, with 3 C at 1.61 to 1.62 Å and 1 P at 1.77 Å. One P lies on a 4-fold site of C, with 3 C at 1.71 Å and 1 Be at 1.77 Å. Those two atoms are 1.77 Å apart.", "energy_eV": {"HSE06": -337.942}, "of_which_Kumagai_Oba_correction_eV": 0.241, "nearest_atoms": ["Be 0.51 -0.51 0.51", "P -0.51 0.51 -0.51", "C -0.62 -1.32 1.32", "C 1.33 0.62 1.32", "C 1.32 -1.32 -0.62", "C 0.42 1.53 -1.53", "C -1.53 -0.42 -1.53", "C -1.53 1.53 0.42"]}], "search": {"charges_tried": [-3, -2, -1, 0, 1, 2, 3], "r2SCAN_relaxations_in_the_small_cell": 260, "r2SCAN_relaxations_in_the_main_cell": 12, "HSE06_relaxations": 5}, "host_crystal": {"lattice": "relaxed in r²SCAN", "primitive_cell_Å": ["0.0000 1.7800 -1.7800", "-1.7800 -1.7800 0.0000", "0.0000 1.7800 1.7800"], "atoms_Å": ["C -1.3350 0.4450 -1.3350", "C -0.4450 1.3350 1.3350"], "static_permittivity_in_r2SCAN_xx_yy_zz": [5.8, 5.8, 5.8], "supercells": {"small": {"atoms": 96, "nearest_image_Å": 8.7}, "main": {"atoms": 216, "nearest_image_Å": 10.7, "matrix": [[-3, 0, 3], [-3, 0, -3], [-3, -6, -3]], "k_point": [0.23, -0.23, -0.25]}, "large": {"atoms": 512, "nearest_image_Å": 14.2}}}, "notes_on_the_results": {"notes_with_values_in_HSE06_unless_they_name_another_method": ["Be_C(0) has another spin within 0.1 eV, so its spin is undecided."]}, "run_times": ["search of many r²SCAN relaxations, four at a time, in the small cell, 11 runs (96 atoms): 206 to 1,217 s each on 16 vCPUs (AMD EPYC, Intel Xeon).", "r²SCAN relaxation, in the main cell, 16 runs: 29 to 106 s each on 8 vCPUs (AMD EPYC, Intel Xeon).", "HSE06 band edges, in the primitive cell (2 atoms): 8 s on 32 vCPUs (AMD EPYC).", "r²SCAN band edges, in the primitive cell, 2 runs (2 atoms): 6 to 27 s each on 32 vCPUs (AMD EPYC).", "HSE06 relaxation, in the main cell, 6 runs: 4 to 9 s each on one H100.", "r²SCAN single point, in the main cell on 2×2×2 k-points, 10 runs: 35 to 84 s each on 16 vCPUs (AMD EPYC, Intel Xeon).", "r²SCAN single point, in the main cell, 3 runs: 31 to 50 s each on 8 vCPUs (AMD EPYC, Intel Xeon).", "r²SCAN relaxation, in the large cell: 44 s on 32 vCPUs (AMD EPYC).", "r²SCAN relaxation, in the large cell, 3 runs: 5 to 7 s each on one H100."]}